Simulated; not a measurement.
{"property": "capture of carriers at a defect's level", "host": "bixbyite In₂O₃", "formula": "In2O3", "space_group": "Ia-3", "defect": "Hf on a site of In next to Mo on a site of In", "symbol": "Hf_In–Mo_In", "level": "(+3/+2)", "lies_on": "site 2 of In's 2 kinds (6 O at a mean 2.19 Å in the crystal) and site 2 of In's 2 kinds (6 O at a mean 2.19 Å in the crystal)", "series": ["Capture at the levels of Hf_In–Mo_In in bixbyite In₂O₃", "Capture at the (+3/+2) level of Hf_In in bixbyite In₂O₃, alone and with a neighbouring defect", "Capture at the (+3/+2) level of Mo_In in bixbyite In₂O₃, alone and with a neighbouring defect"], "method": "Every value is calculated by DFT, and not measured, in our plane-wave PAW DFT code. Each is under its method's name: the screened hybrid HSE06; DD-r²SCAN, which is r²SCAN with a share of 1/ε∞ = 0.232 of unscreened exact exchange; the middle-range hybrid HISS; or plain r²SCAN, whose gap is too narrow. The cell has 160 sites, on r²SCAN's lattice, with one mean-value k-point and smooth cutoffs centred on 510 eV (HSE06 and HISS) and 540 eV (DD-r²SCAN and r²SCAN). Each charge's start came from a search of many sites, shapes and spins in r²SCAN and HSE06, on an earlier build. HSE06 relaxed those starts. To find two states that a downhill path joins, one charge's structure is then given the other charge and relaxed. Each method relaxed both states at those spins, and followed each along the line through the minima, with closed shells kept unpolarised. Lower electronic states were searched for at both minima's structures, and not at the other points. The points take a looser SCF tolerance than the default, which moved a test's energy by under 0.2 meV. Where the carrier leaves its orbital on the defect, the difference of the two curves is extended as a straight line. Levels have Kumagai and Oba's correction (Phys. Rev. B 89, 195205), and count from that method's own band edges. The ions beyond the cell are added, as a second vibration that a point charge displaces, to the relaxation energies, Huang–Rhys factors, light, barriers and cross-sections. Cross-sections follow Alkauskas, Yan and Van de Walle (Phys. Rev. B 90, 075202), on each method's anharmonic curves. All take HSE06's electron–phonon coupling with the bands within 26 meV of the edge, uncorrected for the cell's charge, and a point charge's Sommerfeld factor at HSE06's harmonic mean mass. That analysis is by our own code. There is no spin–orbit coupling, dispersion term, vibrational entropy or narrowing of the gap by vibrations.", "lab_check": {"result": "This kind missed most of the marks that were set before it was compared with measurements. Only its levels passed. The figures are HSE06's, mostly for Si, Ge and GaN, and no gate oxide or silicon nitride was checked.", "levels": "Passed in HSE06 and DD-r²SCAN, and missed in the other two. 55 of 57 were found, and missed by 0.13 eV on average (10% of the gap), and by up to 0.67. DD-r²SCAN's missed by 0.13, HISS's by 0.18 and r²SCAN's by 0.28. Differences within a host missed by 0.14 eV, which is 90% of their mean size, though those over 0.2 eV had the right sign in 93% of pairs. The only three in oxides (Ga₂O₃ and ZnO) were all about 0.4 eV too shallow (34 to 71% of their depth). HSE06's gaps of GaN and AlN are 8% too narrow, and the other hybrids' 5 to 16% too wide. Oxides' gaps may be further off.", "relaxation_energies": "Missed. 20 were too large by 0.17 eV on average (53% of the measured mean), as an offset and not a factor, and the other hybrids' were larger still. In GaN about 0.07 eV of that comes from how the measured ones are defined. Changes within a host were good to 28%, and those over 0.1 eV had the right sign in 96% of pairs. Ten phonon energies were 37% too low, largely as they leave out the ions beyond the cell.", "light": "Missed. All 16 energies were too low, by 0.45 eV on average (17%; DD-r²SCAN's missed by 12% and HISS's by 11%) and by up to 1.3 in ZnO, though changes over 0.2 eV within a host all had the right sign. Ten widths in GaN were within 11% on average, but their order was unreliable.", "cross_sections": "Missed badly. 30 of 44 got a value. The 16 that release under three times their relaxation energy were off by a median factor of 10, and by up to 10⁵. The other 14 were off by a median factor of about 6,000, and by up to 10¹⁰ or more, nearly all too low, as were all 7 at attractive centres.", "barriers": "Missed. The cross-sections' own had a value for only 11, which missed by 0.02 eV on average, or as much as their size. Of the 16 classical barriers on the curves, 8 were under 0.1 eV, and the rest were 0.12 to 2.3 eV. So a high barrier or a small cross-section here doesn't show that the real capture is slow."}, "known_error": "A random sample, of 69 levels of 25 defects, was repeated in HSE06 in a cell about twice as large, at one k-point. In gaps over 2 eV the levels moved by 0.3% of the gap on average, the relaxation energies by 1.5% of their mean and the barriers by 5% of theirs. In narrower gaps those were 1.3%, 7% and 27%, the last mostly in a few cases. Cross-sections typically moved under twofold, but at worst by over 10⁵ (in Ge). By the later, fuller set of those repeats, about one in nine distances between the minima, and one in seven Huang–Rhys factors, moved by 10% or more. Searching 26 crossings in all coordinates changed their barriers by about 20% of their mean, and lowered 5 by over 0.1 eV. In a small cell, VASP's HSE06 repeated 172 sums of the two relaxation energies to 0.3% of their mean in the wider gaps, and to 0.5% in the narrower. In one more it ended in another electronic state, and was 55% higher. A barrier that rests on an extended curve is rough. Searching 61 defects again, with three times the random moves, found a lower state at 7 of their 183 stable charges (4%).", "definitions": "Q is the mass-weighted distance along the straight line from the higher charge's minimum (x = 0) to the lower's (x = 1). A charge's relaxation energy is its energy at the other's structure above its own minimum. Its phonon energy is from the cell's curvature along Q about that minimum, and its Huang–Rhys factor counts the phonons in its relaxation. A barrier on the curves is the least classical energy at which the two states meet, with the carrier at its band's edge. Tunnelling or a crossing off the line can make a real activation energy far lower, and a repulsive centre's field adds to it. Marcus's is (released − λ)²/4λ, for the mean relaxation energy λ, where the two are within twofold. A capture is inverted if it releases more than the final charge's relaxation energy. Light's energies are vertical ones, between the level and that band's edge. They're given where they lie in the gap and both charges keep the carrier on the defect, and don't show that it glows. A width is at half height, for a Gaussian. It takes one vibration along the line for all those in the cell, and so is narrower than they would give wherever soft and stiff ones both take part. A cross-section is for direct capture by many phonons alone, into one final structure, and is the coefficient over √(3kT/m), with the density-of-states mass. It leaves out capture through excited or hydrogen-like states, other vibrations, Auger capture and light, so a real one can be far larger. The carrier is taken to be in its band, though many oxides trap holes by themselves. A host's atom between the sites, with an empty site beside it, has sometimes just swung aside by about 1 Å, with its bonds whole. A small v is a vacancy.", "notes_with_values_in_HSE06_unless_they_name_another_method": ["In this host HSE06 traps a hole with no defect, about 0.12 eV from its band's edge. So a defect binds one only by as much as its level is deeper than that.", "Some of these results are doubtful; see the notes after them."], "band_gap_eV": {"HSE06": 2.6, "DD-r²SCAN": 3.52, "HISS": 3.55, "r²SCAN": 1.67}, "level_above_valence_band_eV": {"HSE06": 1.98, "DD-r²SCAN": 2.27, "HISS": 2.23, "r²SCAN": 1.37}, "distance_between_the_minima_u½Å": {"HSE06": 1.93, "DD-r²SCAN": 1.95, "HISS": 2.04, "r²SCAN": 1.77}, "longest_move_of_an_atom_Å": {"HSE06": 0.18, "DD-r²SCAN": 0.19, "HISS": 0.2, "r²SCAN": 0.17}, "part_of_each_relaxation_energy_from_ions_beyond_the_cell_eV": 0.22, "states": [{"charge": 3, "net_spin_μB": 1, "structure_in_HSE06": "One Hf lies on a 6-fold site of In, with 6 O at 2.01 to 2.28 Å. One Mo lies on a 6-fold site of In, with 6 O at 1.84 to 2.22 Å. Those two atoms are 3.39 Å apart.", "relaxation_energy_eV": {"HSE06": 1.01, "DD-r²SCAN": 1.07, "HISS": 1.15, "r²SCAN": 0.87}, "phonon_energy_meV": {"HSE06": 45, "DD-r²SCAN": 46, "HISS": 46, "r²SCAN": 44}, "Huang_Rhys_factor": {"HSE06": 21.0, "DD-r²SCAN": 21.0, "HISS": 23.0, "r²SCAN": 18.0}}, {"charge": 2, "net_spin_μB": 2, "structure_in_HSE06": "One Hf lies on a 6-fold site of In, with 6 O at 2.04 to 2.22 Å. One Mo lies on a 6-fold site of In, with 6 O at 1.98 to 2.21 Å. Those two atoms are 3.36 Å apart.", "relaxation_is_a_rough_one_from_an_extended_curve_in": "HSE06 and r²SCAN", "relaxation_energy_eV": {"HSE06": 1.03, "DD-r²SCAN": 1.12, "HISS": 1.21, "r²SCAN": 0.74}, "phonon_energy_meV": {"HSE06": 42, "DD-r²SCAN": 43, "HISS": 43, "r²SCAN": 42}, "Huang_Rhys_factor": {"HSE06": 22.0, "DD-r²SCAN": 24.0, "HISS": 26.0, "r²SCAN": 16.0}}], "electron_capture": {"reaction": "Hf_In–Mo_In(+3) + e⁻ → Hf_In–Mo_In(+2)", "centre": "attractive", "energy_released_eV": {"HSE06": 0.63, "DD-r²SCAN": 1.25, "HISS": 1.32, "r²SCAN": 0.3}, "barrier_rests_on_an_extended_curve_in": "HSE06, DD-r²SCAN, HISS and r²SCAN", "barrier_on_the_curves_eV": {"HSE06": 0.04, "DD-r²SCAN": 0.0, "HISS": 0.0, "r²SCAN": 0.07}, "Marcus's_barrier_eV": {"HSE06": 0.04, "DD-r²SCAN": 0.01, "HISS": 0.0, "r²SCAN": 0.08}, "emitted_light_eV": {"DD-r²SCAN": 0.13, "HISS": 0.11}, "absorbed_light_that_frees_the_carrier_eV": {"HSE06": 1.63, "DD-r²SCAN": 2.31, "HISS": 2.46, "r²SCAN": 1.17}, "doubts_on_the_cross_section": "A value over 2.0e-13 cm² passes what s-wave scattering allows at 300 K, so it only shows that the capture is very fast.", "direct_multiphonon_cross_section_at_300_K_cm²": {"HSE06": 7e-14, "DD-r²SCAN": 3.4e-13, "HISS": 3.5e-13, "r²SCAN": 2.2e-14}, "its_range_among_the_hybrids_in_decades": 0.7, "in_HSE06": {"coupling_eV_per_u½Å": 0.06, "coupling_taken_at": "Hf_In–Mo_In(+2)", "Sommerfeld_factor_at_300_K": 22.0, "coefficient_at_300_K_cm³_per_s": 1.8e-06, "cross_section_cm²": {"150 K": 1.1e-13, "450 K": 5.5e-14}, "its_activation_energy_near_300_K_eV": -0.01}}, "hole_capture": {"reaction": "Hf_In–Mo_In(+2) + h⁺ → Hf_In–Mo_In(+3)", "centre": "repulsive", "energy_released_eV": {"HSE06": 1.98, "DD-r²SCAN": 2.27, "HISS": 2.23, "r²SCAN": 1.37}, "barrier_rests_on_an_extended_curve_in": "HSE06, DD-r²SCAN, HISS and r²SCAN", "barrier_on_the_curves_eV": {"r²SCAN": 0.08}, "Marcus's_barrier_eV": {"HSE06": 0.23, "DD-r²SCAN": 0.32, "HISS": 0.23, "r²SCAN": 0.1}, "emitted_light_eV": {"HSE06": 0.97, "DD-r²SCAN": 1.21, "HISS": 1.08, "r²SCAN": 0.5}, "its_width_at_0_K_eV": {"HSE06": 0.49, "DD-r²SCAN": 0.51, "HISS": 0.52}, "absorbed_light_that_frees_the_carrier_eV": {"DD-r²SCAN": 3.39, "HISS": 3.44}, "doubts_on_the_cross_section": "A point charge overstates the repulsion of so heavy or weakly screened a carrier.", "direct_multiphonon_cross_section_at_300_K_cm²": {"HSE06": "under 1e-24", "DD-r²SCAN": "under 1e-24", "HISS": "under 1e-24", "r²SCAN": "under 1e-24"}, "in_HSE06": {"coupling_eV_per_u½Å": 0.013, "coupling_taken_at": "Hf_In–Mo_In(+2)", "Sommerfeld_factor_at_300_K": 2.3e-10}}, "agreement_between_methods": {"the_level_lies": {"in the gap's upper half": "HSE06, DD-r²SCAN, HISS and r²SCAN"}, "the_lower_barrier_on_the_curves_is": {"the electron's": "HSE06, DD-r²SCAN and HISS", "neither, within 0.05 eV or both too high": "r²SCAN"}, "the_electron's_capture_is": {"not inverted": "HSE06 and r²SCAN", "inverted": "DD-r²SCAN and HISS"}, "the_hole's_capture_is": {"inverted": "HSE06, DD-r²SCAN, HISS and r²SCAN"}, "range_of_λ_among_the_hybrids_as_percent_of_its_mean": 14}, "atoms_in_HSE06": {"orbital_that_takes_the_carrier": "By Löwdin's projections at x = 0.5 and one k-point, which can make like atoms differ, it has 68% on Mo1 (mostly d) and 7% on O1 (mostly p), and 1% on the half of the atoms that is furthest from the defect.", "bonds_and_near_distances_that_change_most_Å_from_+3_to_+2": ["O1–In3 2.473 → 2.315", "In1–O1 2.409 → 2.252", "O1–Mo1 1.841 → 1.991", "In2–O3 2.442 → 2.299", "O2–In4 2.417 → 2.306", "O3–Mo1 1.922 → 2.030"], "columns": "atom | place at x = 0, in Å from the defect's middle | move to x = 1, in Å | moments at x = 0 and 1, in μB | Bader charges likewise", "nearest_atoms": ["Hf1 | -1.11 1.26 0.17 | 0.00 -0.01 0.01 | 0.01 0.01 | 2.75 2.75", "Mo1 | 1.11 -1.26 -0.17 | -0.02 0.00 0.02 | 0.80 1.61 | 2.65 2.34", "O1 | 0.55 -2.39 -1.50 | -0.15 -0.07 -0.07 | -0.01 0.04 | -1.18 -1.26", "O2 | 2.45 -2.13 0.88 | 0.07 -0.04 0.01 | 0.04 0.05 | -1.22 -1.27", "O3 | 0.48 -0.03 1.17 | -0.10 0.03 0.10 | 0.01 0.04 | -1.26 -1.31", "O4 | 2.46 -0.35 -1.19 | 0.06 0.01 -0.03 | 0.05 0.06 | -1.24 -1.28", "O5 | -2.00 2.30 -1.31 | 0.00 0.01 0.00 | 0.00 0.00 | -1.35 -1.35", "O6 | 0.19 2.68 0.91 | -0.01 0.03 -0.01 | 0.00 0.00 | -1.34 -1.34", "O7 | -2.33 -0.24 0.90 | -0.04 0.01 0.00 | 0.00 0.00 | -1.34 -1.34", "O8 | -0.18 0.14 -1.31 | 0.01 0.00 0.02 | 0.01 0.02 | -1.34 -1.34", "O9 | -2.50 2.42 1.38 | -0.01 0.01 0.00 | 0.00 0.00 | -1.35 -1.35", "O10 | -0.14 -2.61 1.00 | 0.02 0.00 0.01 | 0.01 0.02 | -1.29 -1.29", "In1 | -1.17 -1.22 -2.72 | 0.04 -0.04 0.01 | 0.01 0.01 | 1.98 1.98", "In2 | -1.17 -1.33 2.41 | 0.04 0.03 0.00 | 0.01 0.02 | 1.98 1.98", "In3 | -1.16 -3.83 -0.44 | 0.03 0.02 -0.03 | 0.00 0.01 | 1.98 1.97", "In4 | 3.99 -3.85 0.17 | -0.03 0.03 0.01 | 0.00 0.01 | 1.98 1.98"]}, "curves_in_HSE06": {"columns": "x | Q in u½Å | the cell's energy in eV above its own minimum, of Hf_In–Mo_In(+3) | of Hf_In–Mo_In(+2). Brackets mark a point that the curve leaves out, as one charge's electrons are changing their state there or before it, and a dash one that wasn't obtained.", "points": ["-1.54 | -2.97 | 2.292 | (3.175)", "-1.16 | -2.25 | 1.422 | (1.985)", "-0.79 | -1.53 | 0.621 | (1.194)", "-0.41 | -0.78 | 0.155 | (0.739)", "0.00 | 0.00 | 0.000 | (0.589)", "0.25 | 0.48 | 0.054 | 0.459", "0.50 | 0.97 | 0.210 | 0.204", "0.75 | 1.45 | 0.458 | 0.050", "1.00 | 1.93 | 0.786 | 0.000", "1.42 | 2.74 | (1.423) | 0.136", "1.87 | 3.62 | – | 0.597", "2.34 | 4.52 | – | 1.401", "2.82 | 5.46 | – | 2.605"]}, "host_crystal": {"primitive_cell_Å": ["5.0785 5.0785 5.0785", "5.0785 -5.0785 -5.0785", "-5.0785 5.0785 -5.0785"], "supercell_matrix": [[-1, 1, 0], [-1, -1, -2], [-1, -2, -1]], "nearest_image_Å": 14.4, "means_over_directions_in_r²SCAN": {"optical_permittivity": 4.31, "static_permittivity": 10.5, "mean_longitudinal_optical_phonon_meV": 70}, "masses_of_one_band_and_valley_in_HSE06": {"electron": {"density_of_states": 0.22, "harmonic_mean": 0.22}, "hole": {"density_of_states": 5.0, "harmonic_mean": 4.4}}}, "notes_on_the_results": {"notes_with_values_in_HSE06_unless_they_name_another_method": ["In the search for starts this pair at +3 and +2 lay above its separated parts at every Fermi level, so there it isn't bound, and would last only while they can't move.", "When the lowest Hf_In–Mo_In(+3) was given an electron, a carrier stayed spread over the cell as it relaxed."]}, "run_times": ["HSE06 relaxation and search for lower electronic states in our DFT code, 4 runs (160 atoms): 37 to 59 s each on one H100.", "HSE06 in our DFT code: both charges' relaxations, the points of both curves, and the searches for lower electronic states (160 atoms): 316 s on one H100.", "HSE06 relaxation of the perfect supercell, and band edges in the primitive cell, in our DFT code (160 atoms): 18 s on one H200.", "HSE06 electron–phonon couplings with the band edges in our DFT code (160 atoms): 168 s on one H100.", "DD-r²SCAN in our DFT code: both charges' relaxations, the points of both curves, and the searches for lower electronic states (160 atoms): 396 s on one H100.", "DD-r²SCAN relaxation of the perfect supercell, and band edges in the primitive cell, in our DFT code (160 atoms): 17 s on one H100.", "HISS in our DFT code: both charges' relaxations, the points of both curves, and the searches for lower electronic states (160 atoms): 430 s on one H100.", "HISS relaxation of the perfect supercell, and band edges in the primitive cell, in our DFT code (160 atoms): 38 s on one H200.", "r²SCAN in our DFT code: both charges' relaxations, the points of both curves, and the searches for lower electronic states (160 atoms): 1,363 s on 32 vCPUs (Intel Xeon 6975P-C).", "r²SCAN relaxation of the perfect supercell, and band edges in the primitive cell, in our DFT code (160 atoms): 28 s on 32 vCPUs (AMD EPYC)."]}